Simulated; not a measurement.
{"material": "amorphous Si₅₅Mg₄₀Y₅ oxide", "family": "silicate glasses and oxynitrides", "design": {"base": "Si", "second": "Mg", "second_percent": 40, "third": "Y", "third_percent": 5, "fourth": null, "fourth_percent": 0, "nitrogen": 0}, "nominal_atomic_percent": {"Mg": 15.53, "O": 61.17, "Si": 21.36, "Y": 1.94}, "method": "One cell of this glass, which learned potentials quenched from the melt and DFT then relaxed. One cell's values scatter about the glass's. Springs kept the hot anions from pairing. So fast a quench leaves more disorder than a real glass has, and the composition may really crystallise or unmix. VASP then calculated the cells in r²SCAN+rVV10 at one k-point, without spin. A cell counts as relaxed if no force is over 0.15 eV/Å. A learned potential proposes how the ions follow a strain or a field, and directions in which it slides are pinned. That can leave one cell's modulus a fifth too high. The moduli are Voigt's averages, an upper bound. Neighbours are counted within 1.32 times the cation's usual distance to its three nearest anions, and their means are over the cations. The mean bond length averages each kind of bond's median. The formation energy is from the elements' crystals and molecules, whose runs had their own cutoff and k-meshes, with no correction. The electrons' responses are plain r²SCAN's. The spectrum is of independent electrons on a finer mesh, with the empty bands raised by HSE06's shift. Tauc's line is fitted where α is 30,000 to 200,000 per cm, and no gap is given where it ends well below the cells' lowest transitions. The index is at 633 nm, from ε∞ in a finite field, with that spectrum's dispersion.", "check_against_measurements": {"summary": "Against measurements on dense films and bulk glasses of oxides and oxynitrides, this method's mean error, and its root-mean-square error in a change, were: density 1% low and 5% (45 cases); Young's modulus 18% low and 21% (29 cases); index 1% high and 3% (34 cases); dielectric constant κ 3% low and 37% (76 cases); Tauc gap 13% low and 23% (31 cases, and 1 with no value). Over amorphous materials of all sorts, they were 1% high and 2% for 50 bond lengths, and 1% high and 13% for 53 coordination numbers. No formation energy or thermal conductivity was compared.", "properties": {"density": {"bar": "met", "least_change_taken_as_resolved": "12%"}, "Young's modulus": {"bar": "missed, with an error in a change of 21% (23% among films), against a bar of 11% and 64% for predicting no change", "least_change_taken_as_resolved": "26%"}, "refractive index": {"bar": "missed, with an error in a change of 4.1% among films, against a bar of 3.5% and 19% for predicting no change", "least_change_taken_as_resolved": "7%"}, "dielectric constant κ": {"bar": "missed, with an error in a change of 37% (45% among films), against a bar of 15% and 90% for predicting no change", "least_change_taken_as_resolved": "45%"}, "Tauc gap": {"bar": "missed, with an error in a change of 23%, against a bar of 9% and 39% for predicting no change", "least_change_taken_as_resolved": "26%"}, "mean bond length": {"bar": "missed, with an error in a change of 2.7% among films, against a bar of 2% and 22% for predicting no change", "least_change_taken_as_resolved": "4%"}, "mean coordination number": {"bar": "missed, with an error in a change of 13% (15% among films), against a bar of 10% and 69% for predicting no change", "least_change_taken_as_resolved": "17%"}}}, "atoms_in_the_cell": {"Mg": 15, "O": 60, "Si": 21, "Y": 2}, "density_g_per_cm3": 2.902, "youngs_modulus_gpa": 80.444, "mean_coordination": 4.289, "mean_bond_length_angstrom": 1.836, "formation_energy_ev_per_atom": -3.008, "static_dielectric_constant": 7.358, "refractive_index": 1.611, "tauc_gap_ev": 5.947, "bulk_modulus_gpa": 66.756, "shear_modulus_gpa": 30.96, "electronic_dielectric_constant": 2.559, "hse06_gap_between_levels_at_gamma_ev": 5.783, "failures": [], "structure_from_the_learned_potential": {"cubic_cell_side_angstrom": 10.656, "positions_angstrom": {"Mg": [[3.5, 3.397, 10.06], [8.088, 8.34, 0.371], [6.322, 3.231, 0.525], [1.783, 5.072, 8.419], [1.662, 8.386, 1.144], [5.216, 6.591, 0.753], [1.023, 0.308, 6.165], [7.507, 8.565, 6.996], [0.212, 2.595, 10.103], [10.049, 6.601, 2.225], [9.765, 6.151, 8.329], [3.263, 9.919, 8.545], [5.831, 1.087, 8.289], [9.418, 3.202, 2.303], [3.097, 9.862, 3.567]], "O": [[6.682, 5.207, 0.418], [3.386, 5.706, 0.903], [5.79, 2.438, 3.93], [5.618, 8.741, 6.696], [0.302, 8.246, 2.702], [7.722, 3.117, 7.487], [0.897, 0.789, 9.574], [3.059, 8.198, 2.457], [8.462, 2.443, 4.172], [6.098, 8.41, 0.432], [4.194, 2.231, 8.49], [6.084, 1.213, 6.238], [8.807, 6.647, 10.096], [3.718, 2.281, 5.715], [1.205, 4.882, 2.369], [4.559, 2.899, 1.015], [9.192, 10.035, 0.329], [9.622, 8.92, 4.84], [1.367, 4.21, 4.955], [3.282, 5.723, 3.791], [8.382, 10.34, 6.856], [8.74, 4.103, 9.767], [2.061, 3.279, 7.414], [7.123, 7.207, 4.695], [5.135, 10.065, 9.047], [2.624, 9.624, 10.374], [3.818, 0.676, 2.665], [9.143, 7.397, 6.896], [2.622, 0.578, 7.244], [6.742, 9.547, 3.687], [0.932, 10.38, 1.367], [1.511, 4.224, 10.323], [5.42, 7.163, 2.797], [3.895, 8.141, 4.759], [6.869, 2.118, 9.666], [0.195, 2.047, 6.053], [6.287, 5.25, 8.194], [8.058, 7.605, 2.235], [0.868, 6.694, 0.643], [4.39, 6.38, 6.736], [9.649, 10.608, 2.983], [7.482, 8.835, 8.985], [7.485, 2.818, 1.916], [10.112, 1.858, 1.151], [9.438, 1.826, 8.928], [5.669, 3.872, 6.049], [7.923, 5.236, 6.17], [0.573, 9.436, 7.476], [1.291, 10.13, 4.382], [5.05, 7.329, 9.15], [2.501, 1.714, 0.643], [1.051, 6.915, 8.367], [9.209, 4.979, 1.504], [7.285, 4.745, 3.677], [3.714, 5.028, 8.88], [2.955, 8.454, 7.187], [0.909, 7.399, 5.784], [0.037, 4.614, 7.31], [9.515, 6.263, 4.427], [2.915, 3.116, 3.042]], "Si": [[5.299, 2.392, 5.48], [1.806, 5.412, 0.849], [8.293, 5.31, 0.2], [3.17, 2.079, 7.252], [4.823, 5.973, 8.259], [10.654, 9.461, 3.67], [5.926, 8.742, 9.523], [3.547, 2.052, 1.961], [6.864, 4.361, 6.981], [4.32, 7.953, 6.327], [3.867, 7.186, 3.39], [1.839, 0.309, 0.112], [6.858, 8.02, 3.247], [10.008, 0.268, 1.401], [0.743, 3.506, 6.34], [1.338, 8.027, 7.251], [7.186, 3.117, 3.445], [7.928, 5.812, 4.681], [8.174, 2.768, 8.991], [2.232, 4.464, 3.6], [9.965, 7.463, 5.515]], "Y": [[7.825, 0.365, 4.924], [9.548, 10.339, 8.687]]}}, "structure_relaxed_by_dft": {"cubic_cell_side_angstrom": 10.619, "positions_angstrom": {"Mg": [[3.493, 3.368, 10.03], [8.043, 8.327, 0.372], [6.311, 3.203, 0.503], [1.779, 5.044, 8.394], [1.662, 8.344, 1.137], [5.189, 6.556, 0.759], [1.01, 0.299, 6.141], [7.481, 8.544, 6.996], [0.238, 2.581, 10.053], [9.996, 6.593, 2.211], [9.722, 6.125, 8.318], [3.231, 9.893, 8.512], [5.822, 1.062, 8.226], [9.415, 3.206, 2.313], [3.108, 9.82, 3.575]], "O": [[6.646, 5.184, 0.415], [3.366, 5.692, 0.918], [5.739, 2.463, 3.872], [5.604, 8.723, 6.685], [0.302, 8.216, 2.693], [7.719, 3.088, 7.429], [0.938, 0.785, 9.526], [3.049, 8.171, 2.452], [8.419, 2.455, 4.168], [6.05, 8.385, 0.459], [4.182, 2.219, 8.452], [6.037, 1.209, 6.179], [8.767, 6.641, 10.065], [3.68, 2.316, 5.677], [1.186, 4.854, 2.365], [4.556, 2.907, 1.029], [9.164, 10.004, 0.331], [9.59, 8.903, 4.836], [1.333, 4.194, 4.952], [3.261, 5.694, 3.801], [8.334, 10.326, 6.849], [8.702, 4.099, 9.718], [2.025, 3.251, 7.403], [7.097, 7.2, 4.681], [5.097, 10.043, 9.026], [2.626, 9.562, 10.343], [3.839, 0.666, 2.676], [9.113, 7.38, 6.891], [2.63, 0.562, 7.178], [6.712, 9.534, 3.65], [0.937, 10.344, 1.366], [1.506, 4.198, 10.291], [5.403, 7.124, 2.792], [3.889, 8.113, 4.747], [6.849, 2.1, 9.603], [0.163, 2.022, 6.033], [6.287, 5.218, 8.166], [8.035, 7.576, 2.223], [0.84, 6.667, 0.633], [4.394, 6.345, 6.708], [9.618, 10.586, 2.982], [7.446, 8.82, 8.978], [7.487, 2.799, 1.887], [10.102, 1.869, 1.146], [9.428, 1.815, 8.9], [5.654, 3.867, 6.012], [7.909, 5.22, 6.132], [0.579, 9.399, 7.458], [1.301, 10.099, 4.369], [5.032, 7.298, 9.125], [2.519, 1.702, 0.651], [1.05, 6.875, 8.347], [9.181, 4.968, 1.497], [7.242, 4.747, 3.636], [3.708, 4.993, 8.855], [2.952, 8.411, 7.174], [0.913, 7.366, 5.762], [0.01, 4.596, 7.303], [9.486, 6.251, 4.399], [2.891, 3.093, 3.046]], "Si": [[5.261, 2.399, 5.426], [1.786, 5.389, 0.851], [8.257, 5.298, 0.201], [3.154, 2.073, 7.215], [4.821, 5.938, 8.236], [0.005, 9.434, 3.661], [5.885, 8.722, 9.51], [3.556, 2.044, 1.973], [6.858, 4.339, 6.939], [4.314, 7.921, 6.312], [3.851, 7.15, 3.382], [1.858, 0.299, 0.118], [6.828, 8.0, 3.227], [9.979, 0.282, 1.4], [0.704, 3.486, 6.33], [1.339, 7.987, 7.233], [7.153, 3.118, 3.407], [7.896, 5.801, 4.645], [8.16, 2.755, 8.942], [2.207, 4.442, 3.603], [9.928, 7.437, 5.502]], "Y": [[7.806, 0.367, 4.897], [9.512, 10.292, 8.659]]}}, "run_times": ["melt and quench on the learned potential PET-MAD-S 1.6 (with VASP's single points, to correct its pressure), 6 runs (98 to 103 atoms): 3,385 to 6,738 s each on 4 vCPUs (AMD EPYC, Intel Xeon).", "r²SCAN+rVV10 relaxation in VASP, 6 runs (98 to 103 atoms): 188 to 518 s each on 16 vCPUs (AMD EPYC, Intel Xeon).", "r²SCAN response to a field in VASP, 4 runs (98 to 100 atoms): 1,047 to 1,472 s each on 16 vCPUs (AMD EPYC).", "r²SCAN+rVV10 force constants in VASP, 4 runs (98 to 100 atoms): 574 to 809 s each on 16 vCPUs (AMD EPYC).", "r²SCAN+rVV10 elastic constants in VASP, 6 runs (98 to 103 atoms): 728 to 1,226 s each on 16 vCPUs (AMD EPYC).", "HSE06 levels in VASP, 4 runs (98 to 100 atoms): 98 to 174 s each on 16 vCPUs (AMD EPYC, Intel Xeon).", "r²SCAN optical spectrum in VASP, 4 runs (98 to 100 atoms): 308 to 767 s each on 16 vCPUs (AMD EPYC, Intel Xeon)."]}